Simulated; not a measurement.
{"material": "In on F-terminated diamond(001)", "family": "contacts to diamond", "design": {"semiconductor": "diamond", "face": "(001)", "contact": "In", "termination": "F"}, "name": "In on F-terminated diamond(001)", "semiconductor": "diamond", "semiconductor_face": "(001)", "contact": "In", "contact_structure": "body-centred tetragonal", "contact_space_group": "I4/mmm", "spin": "none, so any magnetic order is left out", "terminating_element": "F", "segregated_element": null, "method": "Periodic cells of alternating semiconductor and contact, each with two interfaces and its own orientation of the contact, which takes the strain. The learned potential PET-MAD chose each cell's endings and arrangement. Our DFT code then relaxed all but the semiconductor's middle in r²SCAN (PAW, 480 eV). A barrier joins r²SCAN's Fermi level to the bulk's HSE06 band edges through the electrostatic potential in that middle, with spin–orbit coupling in the valence edge. It and the interface energy are means of the cell's two interfaces. The interface energy is against the bulk semiconductor and the strained contact, whose strain energy is the learned potential's, at the chemical potentials given, which are in the middle of any range that is left free, and against the pure element for any added atoms. That with no reservoir has each cell at the potentials that favour it least, of those that the two crystals allow. A relaxation has settled once its forces are under 0.12 eV/Å and the next step promises under 0.03 eV, or once they are under 0.35 eV/Å and two steps have gained under 0.03 eV.", "check_against_measurements": {"summary": "This method failed its comparison with measurements on such contacts. Against published hole barriers of 38 contacts on bare or terminated diamond, it was 0.62 eV off (root mean square), and 0.31 eV too high on average. The difference between two contacts or terminations was 0.66 eV off, which ties with the 0.67 eV of predicting none. Compounds and interface energies are unchecked. That comparison came before terminated faces were made to keep their order, and a rerun of most of those cases was no better. The calculated gap is 5.30 eV, against a measured 5.47 (as quoted by Baumann and Nemanich, Journal of Applied Physics 83, 2072, 1998). So these values are this method's, and aren't known to be a real contact's.", "properties": {}}, "notes": ["the interface energy includes the added atoms' binding, against their own gas or crystal, so it can be negative", "every interface is clean and at 0 K; the search lets the outer 3 to 4 Å of each crystal mix, which for a reactive metal can take up most or all of the contact, as that may be only 11 Å thick", "the search is short and can miss the lowest arrangement, and the barriers have no image lowering or band bending", "the k-mesh is shifted to leave out the zone's centre, so states at a band's very edge aren't sampled; a negative barrier means that the Fermi level lies in the band, and its size is rough", "VASP supplied the band edges' small steps from the k-mesh to the true extrema, and the spin–orbit shift", "each face has one terminating atom for each of its outer atoms, and the search favoured arrangements that keep that layer on it under the contact"], "caution": "Some of these results are doubtful; see the notes after them.", "electron_barrier_eV": 1.02, "hole_barrier_eV": 4.28, "hse06_band_gap_eV": 5.3, "interface_energy_J_per_m2": -3.88, "interface_energy_with_no_reservoir_J_per_m2": -3.88, "values_are": "means over the cells", "cells_without_a_result": 0, "barrier_standard_error_eV": 0.13, "barrier_standard_error_is": "from the 0.23 eV by which such a contact's cells usually scatter", "chemical_potentials_against_the_elements_eV": {"C": 0.0, "In": 0.0}, "cells": [{"contact_face": "(001)", "contact_strains_percent": [-1.8, -1.8], "area_angstrom2": 50.7, "formula": "C160F16In30", "electron_barrier_eV": 1.05, "hole_barrier_eV": 4.25, "interface_energy_J_per_m2": -3.89, "k_mesh": [4, 4, 1], "largest_force_eV_per_angstrom": 0.316, "relaxation_settled": false, "thickest_mixed_layer_angstrom": 0.0, "contact_atoms": 30, "contact_atoms_over_3.6_angstrom_from_the_semiconductors": 30, "structure_from_the_learned_potential": {"lattice_angstrom": [[5.035, 5.035, 0.0], [-5.035, 5.035, 0.0], [-0.85, 3.267, 38.105]], "species": ["In", "In", "In", "In", "In", "In", "In", "In", "In", "In", "F", "F", "F", "F", "F", "F", "F", "F", "C", "C", "C", "C", "C", "C", "C", "C", "C", "C", "C", "C", "C", "C", "C", "C", "C", "C", "C", "C", "C", "C", "C", "C", "C", "C", "C", "C", "C", "C", "C", "C", "C", "C", "C", "C", "C", "C", "C", "C", "C", "C", "C", "C", "C", "C", "C", "C", "C", "C", "C", "C", "C", "C", "C", "C", "C", "C", "C", "C", "C", "C", "C", "C", "C", "C", "C", "C", "C", "C", "C", "C", "C", "C", "C", "C", "C", "C", "C", "C", "C", "C", "C", "C", "C", "C", "C", "C", "C", "C", "C", "C", "C", "C", "C", "C", "C", "C", "C", "C", "C", "C", "C", "C", "C", "C", "C", "C", "C", "C", "C", "C", "C", "C", "C", "C", "C", "C", "C", "C", "C", "C", "C", "C", "C", "C", "C", "C", "C", "C", "C", "C", "C", "C", "C", "C", "C", "C", "C", "C", "C", "C", "C", "C", "C", "C", "C", "C", "C", "C", "C", "C", "C", "C", "C", "C", "C", "C", "C", "C", "F", "F", "F", "F", "F", "F", "F", "F", "In", "In", "In", "In", "In", "In", "In", "In", "In", "In", "In", "In", "In", "In", "In", "In", "In", "In", "In", "In"], "cartesian_positions_angstrom": [[-0.032, 6.289, -15.682], [-4.06, 4.283, -15.684], [-1.037, 3.257, -15.682], [1.979, 2.259, -15.669], [2.991, 5.278, -15.667], [-2.018, 5.29, -13.12], [2.001, 7.284, -13.122], [0.984, 4.247, -13.07], [-1.001, 8.328, -13.074], [-0.007, 1.252, -13.002], [-1.273, 6.3, -10.096], [-1.27, 3.77, -10.105], [3.762, 3.78, -10.088], [-3.762, 3.791, -10.092], [3.758, 6.294, -10.097], [-3.767, 6.304, -10.095], [1.267, 3.776, -10.105], [1.283, 6.302, -10.094], [-0.804, 3.78, -8.824], [-0.808, 6.3, -8.813], [-0.808, 8.822, -8.804], [0.805, 8.819, -8.811], [-0.807, 1.264, -8.817], [0.808, 1.265, -8.81], [0.81, 3.779, -8.815], [0.805, 6.298, -8.814], [-1.179, 5.039, -8.021], [3.856, 5.046, -8.017], [-1.18, 7.559, -8.019], [1.18, 2.524, -8.018], [1.174, 7.558, -8.022], [-3.859, 5.042, -8.018], [-1.18, 2.524, -8.022], [1.179, 5.038, -8.021], [2.518, 5.043, -7.203], [2.518, 2.517, -7.2], [-2.522, 2.524, -7.206], [-2.519, 5.038, -7.205], [-0.002, 7.56, -7.035], [-0.002, 0.007, -7.033], [0.002, 5.042, -7.035], [-0.001, 2.524, -7.036], [2.52, 6.302, -6.278], [-2.518, 6.296, -6.275], [-2.516, 3.783, -6.278], [2.516, 3.781, -6.279], [-0.003, 6.301, -6.175], [-0.0, 1.267, -6.176], [-0.004, 3.782, -6.178], [-0.003, 8.817, -6.176], [3.761, 3.78, -5.338], [1.267, 3.78, -5.339], [-1.272, 3.781, -5.335], [-3.764, 3.776, -5.342], [1.273, 6.299, -5.342], [-1.273, 6.297, -5.336], [3.762, 6.3, -5.338], [-3.764, 6.298, -5.339], [1.274, 7.555, -4.452], [3.764, 5.04, -4.451], [1.273, 2.519, -4.45], [-1.275, 7.557, -4.451], [-1.273, 2.523, -4.45], [1.273, 5.039, -4.449], [-1.272, 5.04, -4.447], [-3.763, 5.038, -4.45], [0.0, 0.0, -3.561], [0.0, 2.518, -3.561], [-2.518, 2.518, -3.561], [-2.518, 5.036, -3.561], [2.518, 2.518, -3.561], [2.518, 5.036, -3.561], [0.0, 5.036, -3.561], [0.0, 7.553, -3.561], [0.0, 1.259, -2.67], [0.0, 3.777, -2.67], [-2.518, 3.777, -2.67], [-2.518, 6.294, -2.67], [2.518, 3.777, -2.67], [2.518, 6.294, -2.67], [0.0, 6.294, -2.67], [0.0, 8.812, -2.67], [-3.777, 3.777, -1.78], [1.259, 1.259, -1.78], [-1.259, 1.259, -1.78], [-1.259, 3.777, -1.78], [-1.259, 6.294, -1.78], [3.777, 3.777, -1.78], [1.259, 3.777, -1.78], [1.259, 6.294, -1.78], [-3.777, 5.036, -0.89], [1.259, 2.518, -0.89], [-1.259, 2.518, -0.89], [-1.259, 5.036, -0.89], [-1.259, 7.553, -0.89], [3.777, 5.036, -0.89], [1.259, 5.036, -0.89], [1.259, 7.553, -0.89], [-2.518, 2.518, 0.0], [-2.518, 5.036, 0.0], [0.0, 0.0, 0.0], [0.0, 2.518, 0.0], [0.0, 5.036, 0.0], [0.0, 7.553, 0.0], [2.518, 2.518, 0.0], [2.518, 5.036, 0.0], [-2.518, 3.777, 0.89], [-2.518, 6.294, 0.89], [0.0, 1.259, 0.89], [0.0, 3.777, 0.89], [0.0, 6.294, 0.89], [0.0, 8.812, 0.89], [2.518, 3.777, 0.89], [2.518, 6.294, 0.89], [-1.259, 1.259, 1.78], [-1.259, 3.777, 1.78], [-3.777, 3.777, 1.78], [1.259, 1.259, 1.78], [1.259, 3.777, 1.78], [1.259, 6.294, 1.78], [-1.259, 6.294, 1.78], [3.777, 3.777, 1.78], [-1.259, 2.518, 2.67], [-1.259, 5.036, 2.67], [-3.777, 5.036, 2.67], [1.259, 2.518, 2.67], [1.259, 5.036, 2.67], [1.259, 7.553, 2.67], [-1.259, 7.553, 2.67], [3.777, 5.036, 2.67], [0.0, 0.0, 3.561], [0.0, 2.518, 3.561], [-2.518, 2.518, 3.561], [-2.518, 5.036, 3.561], [2.518, 2.518, 3.561], [2.518, 5.036, 3.561], [0.0, 5.036, 3.561], [0.0, 7.553, 3.561], [2.506, 3.777, 4.45], [2.504, 6.294, 4.449], [0.004, 6.293, 4.449], [0.011, 3.777, 4.448], [0.01, 1.26, 4.45], [-2.529, 6.294, 4.449], [-2.527, 3.776, 4.448], [0.009, 8.812, 4.449], [-1.263, 6.293, 5.293], [-1.259, 3.778, 5.289], [3.775, 3.776, 5.29], [3.775, 6.297, 5.287], [1.26, 8.81, 5.385], [1.259, 1.258, 5.387], [1.255, 6.294, 5.385], [1.258, 3.779, 5.388], [-1.259, 2.519, 6.145], [-1.26, 7.553, 6.147], [-1.261, 5.034, 6.148], [3.774, 5.038, 6.142], [-3.776, 5.034, 6.31], [1.255, 5.037, 6.313], [1.256, 7.552, 6.314], [1.256, 2.519, 6.31], [-0.08, 2.519, 7.127], [-0.082, 7.557, 7.131], [4.954, 5.04, 7.123], [-2.441, 7.552, 7.128], [-2.44, 5.033, 7.13], [-2.439, 2.52, 7.13], [-0.082, 5.035, 7.131], [2.594, 5.031, 7.127], [-0.452, 1.26, 7.92], [-0.45, 3.775, 7.927], [-2.063, 3.777, 7.921], [-2.071, 6.292, 7.922], [-0.453, 6.296, 7.922], [-0.456, 8.819, 7.918], [2.966, 6.291, 7.921], [2.966, 3.774, 7.924], [0.016, 1.261, 9.204], [0.017, 3.784, 9.211], [0.012, 6.302, 9.204], [-2.54, 6.298, 9.208], [-2.518, 3.786, 9.208], [2.51, 6.289, 9.209], [0.014, 8.832, 9.199], [2.502, 3.776, 9.208], [-1.969, 6.511, 12.149], [4.083, 4.472, 12.157], [0.048, 2.457, 12.16], [-2.951, 3.476, 12.193], [1.058, 5.487, 12.205], [-3.973, 5.488, 14.763], [-0.951, 4.483, 14.765], [0.054, 7.503, 14.771], [2.067, 3.471, 14.778], [3.079, 6.489, 14.777], [4.121, 4.499, 17.303], [-1.922, 6.51, 17.297], [-2.931, 3.49, 17.301], [1.097, 5.508, 17.32], [0.089, 2.487, 17.299], [3.127, 6.52, 19.902], [2.124, 3.498, 19.885], [-3.92, 5.519, 19.882], [0.11, 7.535, 19.902], [-0.902, 4.508, 19.896]]}, "structure_relaxed_in_r2scan": {"lattice_angstrom": [[5.035, 5.035, 0.0], [-5.035, 5.035, 0.0], [-0.005, 2.868, 39.872]], "species": ["In", "In", "In", "In", "In", "In", "In", "In", "In", "In", "F", "F", "F", "F", "F", "F", "F", "F", "C", "C", "C", "C", "C", "C", "C", "C", "C", "C", "C", "C", "C", "C", "C", "C", "C", "C", "C", "C", "C", "C", "C", "C", "C", "C", "C", "C", "C", "C", "C", "C", "C", "C", "C", "C", "C", "C", "C", "C", "C", "C", "C", "C", "C", "C", "C", "C", "C", "C", "C", "C", "C", "C", "C", "C", "C", "C", "C", "C", "C", "C", "C", "C", "C", "C", "C", "C", "C", "C", "C", "C", "C", "C", "C", "C", "C", "C", "C", "C", "C", "C", "C", "C", "C", "C", "C", "C", "C", "C", "C", "C", "C", "C", "C", "C", "C", "C", "C", "C", "C", "C", "C", "C", "C", "C", "C", "C", "C", "C", "C", "C", "C", "C", "C", "C", "C", "C", "C", "C", "C", "C", "C", "C", "C", "C", "C", "C", "C", "C", "C", "C", "C", "C", "C", "C", "C", "C", "C", "C", "C", "C", "C", "C", "C", "C", "C", "C", "C", "C", "C", "C", "C", "C", "C", "C", "C", "C", "C", "C", "F", "F", "F", "F", "F", "F", "F", "F", "In", "In", "In", "In", "In", "In", "In", "In", "In", "In", "In", "In", "In", "In", "In", "In", "In", "In", "In", "In"], "cartesian_positions_angstrom": [[0.051, 6.242, -16.279], [-3.98, 4.229, -16.277], [-0.949, 3.218, -16.271], [2.062, 2.212, -16.272], [3.075, 5.23, -16.263], [-1.918, 5.241, -13.728], [2.107, 7.255, -13.731], [1.102, 4.232, -13.703], [-0.913, 8.261, -13.705], [0.095, 1.212, -13.686], [-1.269, 6.302, -10.09], [-1.254, 3.783, -10.1], [3.774, 3.777, -10.097], [-3.777, 3.781, -10.098], [3.761, 6.283, -10.095], [-3.768, 6.292, -10.094], [1.262, 3.768, -10.101], [1.274, 6.291, -10.088], [-0.806, 3.776, -8.829], [-0.808, 6.294, -8.823], [-0.812, 8.814, -8.826], [0.808, 8.811, -8.828], [-0.814, 1.26, -8.828], [0.807, 1.25, -8.828], [0.814, 3.77, -8.829], [0.813, 6.296, -8.822], [-1.176, 5.034, -8.021], [3.852, 5.037, -8.023], [-1.181, 7.555, -8.023], [1.18, 2.509, -8.026], [1.183, 7.556, -8.02], [-3.853, 5.031, -8.02], [-1.179, 2.519, -8.022], [1.177, 5.031, -8.023], [2.515, 5.034, -7.211], [2.516, 2.508, -7.212], [-2.515, 2.515, -7.209], [-2.514, 5.03, -7.212], [0.0, 7.552, -7.037], [-0.001, -0.002, -7.038], [0.002, 5.033, -7.031], [0.002, 2.51, -7.037], [2.518, 6.291, -6.283], [-2.515, 6.287, -6.283], [-2.515, 3.774, -6.284], [2.516, 3.771, -6.29], [0.002, 6.294, -6.18], [0.001, 1.254, -6.18], [-0.0, 3.769, -6.184], [0.0, 8.811, -6.182], [3.761, 3.775, -5.346], [1.272, 3.773, -5.343], [-1.27, 3.771, -5.341], [-3.762, 3.775, -5.344], [1.274, 6.293, -5.339], [-1.27, 6.29, -5.339], [3.764, 6.29, -5.341], [-3.761, 6.291, -5.342], [1.272, 7.554, -4.452], [3.764, 5.031, -4.452], [1.272, 2.514, -4.452], [-1.272, 7.553, -4.453], [-1.272, 2.513, -4.451], [1.272, 5.032, -4.452], [-1.272, 5.029, -4.451], [-3.764, 5.032, -4.452], [0.0, 0.0, -3.561], [0.0, 2.518, -3.561], [-2.518, 2.518, -3.561], [-2.518, 5.036, -3.561], [2.518, 2.518, -3.561], [2.518, 5.036, -3.561], [0.0, 5.036, -3.561], [0.0, 7.553, -3.561], [0.0, 1.259, -2.67], [0.0, 3.777, -2.67], [-2.518, 3.777, -2.67], [-2.518, 6.294, -2.67], [2.518, 3.777, -2.67], [2.518, 6.294, -2.67], [0.0, 6.294, -2.67], [0.0, 8.812, -2.67], [-3.777, 3.777, -1.78], [1.259, 1.259, -1.78], [-1.259, 1.259, -1.78], [-1.259, 3.777, -1.78], [-1.259, 6.294, -1.78], [3.777, 3.777, -1.78], [1.259, 3.777, -1.78], [1.259, 6.294, -1.78], [-3.777, 5.036, -0.89], [1.259, 2.518, -0.89], [-1.259, 2.518, -0.89], [-1.259, 5.036, -0.89], [-1.259, 7.553, -0.89], [3.777, 5.036, -0.89], [1.259, 5.036, -0.89], [1.259, 7.553, -0.89], [-2.518, 2.518, 0.0], [-2.518, 5.036, 0.0], [0.0, 0.0, 0.0], [0.0, 2.518, 0.0], [0.0, 5.036, 0.0], [0.0, 7.553, 0.0], [2.518, 2.518, 0.0], [2.518, 5.036, 0.0], [-2.518, 3.777, 0.89], [-2.518, 6.294, 0.89], [0.0, 1.259, 0.89], [0.0, 3.777, 0.89], [0.0, 6.294, 0.89], [0.0, 8.812, 0.89], [2.518, 3.777, 0.89], [2.518, 6.294, 0.89], [-1.259, 1.259, 1.78], [-1.259, 3.777, 1.78], [-3.777, 3.777, 1.78], [1.259, 1.259, 1.78], [1.259, 3.777, 1.78], [1.259, 6.294, 1.78], [-1.259, 6.294, 1.78], [3.777, 3.777, 1.78], [-1.259, 2.518, 2.67], [-1.259, 5.036, 2.67], [-3.777, 5.036, 2.67], [1.259, 2.518, 2.67], [1.259, 5.036, 2.67], [1.259, 7.553, 2.67], [-1.259, 7.553, 2.67], [3.777, 5.036, 2.67], [0.0, 0.0, 3.561], [0.0, 2.518, 3.561], [-2.518, 2.518, 3.561], [-2.518, 5.036, 3.561], [2.518, 2.518, 3.561], [2.518, 5.036, 3.561], [0.0, 5.036, 3.561], [0.0, 7.553, 3.561], [2.512, 3.777, 4.45], [2.508, 6.294, 4.452], [0.005, 6.294, 4.45], [0.015, 3.776, 4.451], [0.007, 1.259, 4.451], [-2.532, 6.294, 4.451], [-2.523, 3.776, 4.451], [0.01, 8.812, 4.451], [-1.263, 6.293, 5.294], [-1.254, 3.781, 5.294], [3.778, 3.775, 5.296], [3.776, 6.291, 5.297], [1.261, 8.81, 5.389], [1.255, 1.26, 5.393], [1.255, 6.294, 5.389], [1.264, 3.776, 5.392], [-1.256, 2.52, 6.144], [-1.259, 7.551, 6.148], [-1.257, 5.037, 6.152], [3.777, 5.032, 6.15], [-3.776, 5.034, 6.315], [1.257, 5.036, 6.317], [1.259, 7.551, 6.317], [1.259, 2.519, 6.32], [-0.078, 2.51, 7.132], [-0.078, 7.555, 7.131], [4.959, 5.028, 7.131], [-2.439, 7.555, 7.132], [-2.441, 5.034, 7.132], [-2.438, 2.521, 7.128], [-0.077, 5.044, 7.138], [2.594, 5.031, 7.132], [-0.448, 1.25, 7.935], [-0.438, 3.775, 7.934], [-2.06, 3.777, 7.934], [-2.071, 6.295, 7.934], [-0.448, 6.302, 7.946], [-0.452, 8.809, 7.941], [2.964, 6.294, 7.932], [2.962, 3.776, 7.942], [0.012, 1.254, 9.204], [0.018, 3.768, 9.204], [0.008, 6.312, 9.216], [-2.521, 6.296, 9.207], [-2.511, 3.777, 9.206], [2.506, 6.303, 9.202], [-0.0, 8.807, 9.213], [2.502, 3.766, 9.211], [-2.134, 5.867, 12.665], [3.913, 3.852, 12.69], [-0.122, 1.843, 12.687], [-3.139, 2.855, 12.74], [0.887, 4.869, 12.714], [-3.975, 4.811, 15.283], [-0.951, 3.796, 15.281], [0.05, 6.815, 15.286], [2.071, 2.79, 15.277], [3.078, 5.807, 15.284], [4.438, 5.389, 18.088], [-1.606, 7.403, 18.093], [-2.609, 4.386, 18.09], [1.419, 6.404, 18.098], [0.411, 3.379, 18.087], [2.755, 7.013, 20.784], [1.745, 3.993, 20.767], [-4.297, 6.008, 20.766], [-0.268, 8.02, 20.768], [-1.277, 4.999, 20.775]]}}, {"contact_face": "(211)", "contact_strains_percent": [6.7, -5.6], "area_angstrom2": 38.0, "formula": "C120F12In16", "electron_barrier_eV": 1.04, "hole_barrier_eV": 4.26, "interface_energy_J_per_m2": -3.89, "k_mesh": [6, 4, 1], "largest_force_eV_per_angstrom": 0.327, "relaxation_settled": true, "thickest_mixed_layer_angstrom": 0.0, "contact_atoms": 16, "contact_atoms_over_3.6_angstrom_from_the_semiconductors": 16, "structure_from_the_learned_potential": {"lattice_angstrom": [[2.518, 5.035, 0.0], [-5.035, 5.035, 0.0], [-0.737, 0.577, 34.106]], "species": ["In", "In", "In", "In", "In", "F", "F", "F", "F", "F", "F", "C", "C", "C", "C", "C", "C", "C", "C", "C", "C", "C", "C", "C", "C", "C", "C", "C", "C", "C", "C", "C", "C", "C", "C", "C", "C", "C", "C", "C", "C", "C", "C", "C", "C", "C", "C", "C", "C", "C", "C", "C", "C", "C", "C", "C", "C", "C", "C", "C", "C", "C", "C", "C", "C", "C", "C", "C", "C", "C", "C", "C", "C", "C", "C", "C", "C", "C", "C", "C", "C", "C", "C", "C", "C", "C", "C", "C", "C", "C", "C", "C", "C", "C", "C", "C", "C", "C", "C", "C", "C", "C", "C", "C", "C", "C", "C", "C", "C", "C", "C", "C", "C", "C", "C", "C", "C", "C", "C", "C", "C", "C", "C", "C", "C", "C", "C", "C", "C", "C", "C", "F", "F", "F", "F", "F", "F", "In", "In", "In", "In", "In", "In", "In", "In", "In", "In", "In"], "cartesian_positions_angstrom": [[-1.952, 4.928, -14.068], [0.588, 1.645, -13.696], [-2.118, 8.759, -12.487], [0.315, 7.055, -12.24], [0.028, 4.108, -11.679], [-3.77, 7.548, -9.216], [-1.261, 5.04, -9.211], [-1.266, 2.504, -9.205], [1.269, 5.055, -9.198], [-3.774, 5.045, -9.212], [-1.263, 7.534, -9.206], [1.26, 2.968, -7.929], [-1.263, 8.001, -7.926], [-3.773, 4.584, -7.93], [-1.253, 4.58, -7.922], [-1.261, 2.966, -7.917], [1.264, 4.583, -7.914], [-2.521, 7.631, -7.13], [0.003, 2.594, -7.13], [-2.511, 9.99, -7.129], [-2.513, 4.95, -7.128], [-2.523, 2.593, -7.13], [0.003, 4.956, -7.128], [-2.518, 6.292, -6.315], [0.003, 1.256, -6.312], [-0.002, 6.292, -6.312], [-2.517, 8.811, -6.148], [0.001, 3.775, -6.145], [-2.517, 3.771, -6.145], [-1.258, 1.259, -5.387], [-3.774, 6.294, -5.383], [-1.26, 6.295, -5.385], [-1.261, 8.811, -5.296], [1.261, 3.777, -5.292], [-1.259, 3.776, -5.292], [-3.777, 7.544, -4.447], [-1.259, 2.508, -4.449], [-1.257, 5.044, -4.449], [-1.258, 7.546, -4.449], [-3.778, 5.041, -4.448], [1.258, 5.046, -4.448], [0.0, 0.0, -3.561], [0.0, 2.518, -3.561], [0.0, 5.036, -3.561], [0.0, 7.553, -3.561], [-2.518, 5.036, -3.561], [-2.518, 7.553, -3.561], [0.0, 1.259, -2.67], [0.0, 3.777, -2.67], [0.0, 6.294, -2.67], [-2.518, 3.777, -2.67], [-2.518, 6.294, -2.67], [-2.518, 8.812, -2.67], [-1.259, 8.812, -1.78], [-3.777, 6.294, -1.78], [1.259, 3.777, -1.78], [-1.259, 1.259, -1.78], [-1.259, 3.777, -1.78], [-1.259, 6.294, -1.78], [-3.777, 5.036, -0.89], [-3.777, 7.553, -0.89], [1.259, 5.036, -0.89], [-1.259, 2.518, -0.89], [-1.259, 5.036, -0.89], [-1.259, 7.553, -0.89], [0.0, 7.553, 0.0], [-2.518, 5.036, 0.0], [-2.518, 7.553, 0.0], [0.0, 0.0, 0.0], [0.0, 2.518, 0.0], [0.0, 5.036, 0.0], [-2.518, 3.777, 0.89], [-2.518, 6.294, 0.89], [-2.518, 8.812, 0.89], [0.0, 1.259, 0.89], [0.0, 3.777, 0.89], [0.0, 6.294, 0.89], [-1.259, 1.259, 1.78], [-1.259, 3.777, 1.78], [-1.259, 6.294, 1.78], [-1.259, 8.812, 1.78], [-3.777, 6.294, 1.78], [1.259, 3.777, 1.78], [-1.259, 2.518, 2.67], [-1.259, 5.036, 2.67], [-1.259, 7.553, 2.67], [-3.777, 5.036, 2.67], [-3.777, 7.553, 2.67], [1.259, 5.036, 2.67], [0.0, 0.0, 3.561], [0.0, 2.518, 3.561], [0.0, 5.036, 3.561], [-2.518, 2.518, 3.561], [-2.518, 5.036, 3.561], [-2.518, 7.553, 3.561], [-0.003, 3.764, 4.451], [0.002, 6.307, 4.447], [-2.521, 3.764, 4.449], [-2.516, 6.308, 4.45], [-2.519, 8.8, 4.451], [-0.002, 1.271, 4.448], [-1.262, 3.761, 5.341], [-1.26, 1.275, 5.338], [-1.255, 6.31, 5.339], [-1.26, 8.802, 5.342], [1.257, 3.763, 5.342], [-3.778, 6.308, 5.336], [-1.262, 5.036, 6.176], [-3.78, 5.04, 6.179], [1.258, 5.038, 6.177], [-1.264, 2.516, 6.283], [-1.263, 7.556, 6.281], [1.26, 2.516, 6.28], [-0.002, 0.002, 7.033], [-2.52, 5.037, 7.031], [-0.002, 5.038, 7.028], [-0.001, 2.514, 7.205], [-2.52, 7.553, 7.21], [-2.522, 2.512, 7.21], [-0.003, 1.177, 8.021], [-2.516, 8.895, 8.019], [-2.524, 6.213, 8.019], [0.002, 6.208, 8.023], [-2.518, 3.858, 8.017], [-0.005, 3.859, 8.013], [-3.78, 5.838, 8.808], [1.256, 4.227, 8.804], [-3.775, 4.229, 8.813], [1.261, 5.839, 8.817], [-1.26, 4.229, 8.817], [-1.263, 5.844, 8.811], [-1.259, 3.769, 10.096], [1.252, 3.752, 10.087], [-3.776, 6.299, 10.096], [-1.273, 6.314, 10.092], [-1.249, 1.262, 10.101], [-3.763, 3.777, 10.103], [2.495, 4.779, 12.551], [-2.829, 6.868, 13.093], [-0.391, 5.168, 13.336], [-0.574, 2.215, 14.558], [-3.068, 3.969, 14.926], [1.476, 4.169, 15.96], [-1.126, 6.184, 16.299], [-4.137, 6.26, 17.249], [-1.588, 3.202, 17.707], [-2.082, 8.312, 18.654], [0.329, 5.297, 19.01]]}, "structure_relaxed_in_r2scan": {"lattice_angstrom": [[2.518, 5.035, 0.0], [-5.035, 5.035, 0.0], [-1.147, 0.978, 35.477]], "species": ["In", "In", "In", "In", "In", "F", "F", "F", "F", "F", "F", "C", "C", "C", "C", "C", "C", "C", "C", "C", "C", "C", "C", "C", "C", "C", "C", "C", "C", "C", "C", "C", "C", "C", "C", "C", "C", "C", "C", "C", "C", "C", "C", "C", "C", "C", "C", "C", "C", "C", "C", "C", "C", "C", "C", "C", "C", "C", "C", "C", "C", "C", "C", "C", "C", "C", "C", "C", "C", "C", "C", "C", "C", "C", "C", "C", "C", "C", "C", "C", "C", "C", "C", "C", "C", "C", "C", "C", "C", "C", "C", "C", "C", "C", "C", "C", "C", "C", "C", "C", "C", "C", "C", "C", "C", "C", "C", "C", "C", "C", "C", "C", "C", "C", "C", "C", "C", "C", "C", "C", "C", "C", "C", "C", "C", "C", "C", "C", "C", "C", "C", "F", "F", "F", "F", "F", "F", "In", "In", "In", "In", "In", "In", "In", "In", "In", "In", "In"], "cartesian_positions_angstrom": [[-1.922, 5.1, -14.917], [0.422, 1.435, -14.135], [-2.335, 8.541, -13.199], [0.355, 7.368, -12.775], [-0.069, 4.454, -12.576], [-3.774, 7.56, -9.199], [-1.264, 5.042, -9.206], [-1.25, 2.509, -9.202], [1.258, 5.054, -9.211], [-3.772, 5.035, -9.209], [-1.258, 7.545, -9.207], [1.264, 2.974, -7.932], [-1.256, 7.997, -7.938], [-3.777, 4.584, -7.94], [-1.262, 4.586, -7.938], [-1.253, 2.964, -7.935], [1.26, 4.597, -7.944], [-2.514, 7.631, -7.128], [0.004, 2.594, -7.13], [-2.517, 9.992, -7.133], [-2.519, 4.957, -7.132], [-2.513, 2.594, -7.132], [-0.001, 4.956, -7.135], [-2.514, 6.292, -6.316], [-0.002, 1.256, -6.317], [0.001, 6.292, -6.319], [-2.517, 8.814, -6.145], [0.0, 3.777, -6.147], [-2.516, 3.776, -6.148], [-1.26, 1.259, -5.39], [-3.776, 6.294, -5.393], [-1.256, 6.294, -5.389], [-1.257, 8.813, -5.294], [1.259, 3.776, -5.293], [-1.258, 3.776, -5.294], [-3.777, 7.543, -4.45], [-1.259, 2.509, -4.45], [-1.259, 5.043, -4.45], [-1.258, 7.545, -4.45], [-3.777, 5.045, -4.451], [1.259, 5.044, -4.45], [0.0, 0.0, -3.561], [0.0, 2.518, -3.561], [0.0, 5.036, -3.561], [0.0, 7.553, -3.561], [-2.518, 5.036, -3.561], [-2.518, 7.553, -3.561], [0.0, 1.259, -2.67], [0.0, 3.777, -2.67], [0.0, 6.294, -2.67], [-2.518, 3.777, -2.67], [-2.518, 6.294, -2.67], [-2.518, 8.812, -2.67], [-1.259, 8.812, -1.78], [-3.777, 6.294, -1.78], [1.259, 3.777, -1.78], [-1.259, 1.259, -1.78], [-1.259, 3.777, -1.78], [-1.259, 6.294, -1.78], [-3.777, 5.036, -0.89], [-3.777, 7.553, -0.89], [1.259, 5.036, -0.89], [-1.259, 2.518, -0.89], [-1.259, 5.036, -0.89], [-1.259, 7.553, -0.89], [0.0, 7.553, 0.0], [-2.518, 5.036, 0.0], [-2.518, 7.553, 0.0], [0.0, 0.0, 0.0], [0.0, 2.518, 0.0], [0.0, 5.036, 0.0], [-2.518, 3.777, 0.89], [-2.518, 6.294, 0.89], [-2.518, 8.812, 0.89], [0.0, 1.259, 0.89], [0.0, 3.777, 0.89], [0.0, 6.294, 0.89], [-1.259, 1.259, 1.78], [-1.259, 3.777, 1.78], [-1.259, 6.294, 1.78], [-1.259, 8.812, 1.78], [-3.777, 6.294, 1.78], [1.259, 3.777, 1.78], [-1.259, 2.518, 2.67], [-1.259, 5.036, 2.67], [-1.259, 7.553, 2.67], [-3.777, 5.036, 2.67], [-3.777, 7.553, 2.67], [1.259, 5.036, 2.67], [0.0, 0.0, 3.561], [0.0, 2.518, 3.561], [0.0, 5.036, 3.561], [-2.518, 2.518, 3.561], [-2.518, 5.036, 3.561], [-2.518, 7.553, 3.561], [0.002, 3.763, 4.452], [0.002, 6.308, 4.453], [-2.516, 3.763, 4.452], [-2.513, 6.308, 4.452], [-2.516, 8.799, 4.451], [0.001, 1.273, 4.452], [-1.256, 3.764, 5.34], [-1.257, 1.273, 5.342], [-1.256, 6.304, 5.343], [-1.258, 8.798, 5.339], [1.261, 3.766, 5.34], [-3.774, 6.308, 5.339], [-1.259, 5.033, 6.183], [-3.772, 5.035, 6.178], [1.262, 5.036, 6.182], [-1.26, 2.519, 6.284], [-1.258, 7.553, 6.282], [1.258, 2.519, 6.284], [0.005, -0.005, 7.034], [-2.517, 5.034, 7.04], [0.001, 5.035, 7.035], [-0.002, 2.52, 7.211], [-2.517, 7.556, 7.209], [-2.518, 2.52, 7.211], [-0.0, 1.179, 8.015], [-2.52, 8.89, 8.025], [-2.516, 6.219, 8.021], [0.004, 6.217, 8.019], [-2.514, 3.854, 8.028], [0.002, 3.857, 8.023], [-3.776, 5.842, 8.818], [1.258, 4.222, 8.836], [-3.776, 4.22, 8.83], [1.261, 5.844, 8.827], [-1.254, 4.225, 8.836], [-1.255, 5.848, 8.824], [-1.259, 3.774, 10.106], [1.256, 3.768, 10.102], [-3.771, 6.289, 10.087], [-1.258, 6.296, 10.093], [-1.264, 1.256, 10.099], [-3.771, 3.76, 10.097], [2.739, 4.394, 13.451], [-2.722, 6.522, 13.572], [-0.092, 5.202, 14.01], [-0.322, 2.257, 14.975], [-2.99, 3.646, 15.768], [1.596, 4.457, 16.591], [-1.257, 5.841, 16.982], [-4.102, 6.692, 17.77], [-1.914, 2.941, 18.515], [-2.259, 8.891, 19.32], [-0.134, 5.207, 19.728]]}}, {"contact_face": "(100)", "contact_strains_percent": [3.5, 0.7], "area_angstrom2": 50.7, "formula": "C144F16In27", "electron_barrier_eV": 0.97, "hole_barrier_eV": 4.33, "interface_energy_J_per_m2": -3.85, "k_mesh": [6, 4, 1], "largest_force_eV_per_angstrom": 0.214, "relaxation_settled": true, "thickest_mixed_layer_angstrom": 0.0, "contact_atoms": 27, "contact_atoms_over_3.6_angstrom_from_the_semiconductors": 27, "structure_from_the_learned_potential": {"lattice_angstrom": [[5.035, 0.0, 0.0], [0.0, 10.071, 0.0], [-2.55, 4.024, 35.248]], "species": ["In", "In", "In", "In", "In", "In", "In", "In", "In", "F", "F", "F", "F", "F", "F", "F", "F", "C", "C", "C", "C", "C", "C", "C", "C", "C", "C", "C", "C", "C", "C", "C", "C", "C", "C", "C", "C", "C", "C", "C", "C", "C", "C", "C", "C", "C", "C", "C", "C", "C", "C", "C", "C", "C", "C", "C", "C", "C", "C", "C", "C", "C", "C", "C", "C", "C", "C", "C", "C", "C", "C", "C", "C", "C", "C", "C", "C", "C", "C", "C", "C", "C", "C", "C", "C", "C", "C", "C", "C", "C", "C", "C", "C", "C", "C", "C", "C", "C", "C", "C", "C", "C", "C", "C", "C", "C", "C", "C", "C", "C", "C", "C", "C", "C", "C", "C", "C", "C", "C", "C", "C", "C", "C", "C", "C", "C", "C", "C", "C", "C", "C", "C", "C", "C", "C", "C", "C", "C", "C", "C", "C", "C", "C", "C", "C", "C", "C", "C", "C", "C", "C", "C", "C", "C", "C", "C", "C", "C", "C", "C", "C", "F", "F", "F", "F", "F", "F", "F", "F", "In", "In", "In", "In", "In", "In", "In", "In", "In", "In", "In", "In", "In", "In", "In", "In", "In", "In"], "cartesian_positions_angstrom": [[3.682, 6.306, -15.048], [3.738, 9.704, -15.158], [3.686, 3.04, -15.061], [1.232, 1.866, -13.461], [1.271, 8.609, -13.35], [1.226, 5.23, -13.151], [3.783, 7.162, -12.03], [3.757, 10.46, -12.083], [3.738, 3.676, -11.856], [3.784, 7.525, -9.195], [3.772, 2.497, -9.203], [3.774, 5.056, -9.198], [3.785, 0.007, -9.21], [1.258, 7.536, -9.205], [1.271, 5.05, -9.213], [1.266, 0.012, -9.207], [1.252, 2.515, -9.225], [3.78, 8.0, -7.914], [1.26, 7.999, -7.926], [3.777, 4.579, -7.916], [3.774, 2.968, -7.92], [1.263, 4.588, -7.931], [3.781, 9.615, -7.922], [1.26, 9.623, -7.927], [1.258, 2.972, -7.937], [5.041, 7.633, -7.123], [2.517, 7.635, -7.126], [5.041, 4.954, -7.133], [2.521, 9.992, -7.134], [2.517, 4.953, -7.127], [5.037, 9.991, -7.13], [2.511, 2.595, -7.132], [5.037, 2.596, -7.134], [5.032, 6.289, -6.314], [2.518, 6.293, -6.314], [2.517, 1.259, -6.312], [5.037, 1.258, -6.314], [2.516, 8.816, -6.144], [5.041, 8.814, -6.14], [5.034, 3.775, -6.149], [2.519, 3.773, -6.146], [3.776, 6.298, -5.383], [1.257, 6.29, -5.386], [1.259, 1.264, -5.384], [3.777, 1.26, -5.39], [1.257, 3.779, -5.293], [1.262, 8.811, -5.286], [3.777, 8.815, -5.293], [3.778, 3.773, -5.289], [3.777, 7.545, -4.448], [1.259, 7.537, -4.45], [3.776, 5.045, -4.452], [1.258, 0.014, -4.449], [1.259, 2.514, -4.449], [1.258, 5.044, -4.449], [3.778, 2.504, -4.448], [3.777, 0.015, -4.449], [2.518, 7.553, -3.561], [2.518, 0.0, -3.561], [2.518, 2.518, -3.561], [2.518, 5.036, -3.561], [0.0, 7.553, -3.561], [0.0, 0.0, -3.561], [0.0, 2.518, -3.561], [5.036, 5.036, -3.561], [2.518, 8.812, -2.67], [2.518, 1.259, -2.67], [2.518, 3.777, -2.67], [2.518, 6.294, -2.67], [0.0, 8.812, -2.67], [0.0, 1.259, -2.67], [5.036, 3.777, -2.67], [5.036, 6.294, -2.67], [3.777, 6.294, -1.78], [3.777, 8.812, -1.78], [3.777, 1.259, -1.78], [3.777, 3.777, -1.78], [1.259, 6.294, -1.78], [1.259, 8.812, -1.78], [1.259, 1.259, -1.78], [1.259, 3.777, -1.78], [3.777, 7.553, -0.89], [3.777, 10.071, -0.89], [3.777, 2.518, -0.89], [3.777, 5.036, -0.89], [1.259, 7.553, -0.89], [1.259, 10.071, -0.89], [1.259, 2.518, -0.89], [1.259, 5.036, -0.89], [0.0, 5.036, 0.0], [0.0, 7.553, 0.0], [0.0, 0.0, 0.0], [0.0, 2.518, 0.0], [2.518, 5.036, 0.0], [2.518, 7.553, 0.0], [2.518, 0.0, 0.0], [2.518, 2.518, 0.0], [0.0, 6.294, 0.89], [0.0, 8.812, 0.89], [0.0, 1.259, 0.89], [5.036, 3.777, 0.89], [2.518, 6.294, 0.89], [2.518, 8.812, 0.89], [2.518, 1.259, 0.89], [2.518, 3.777, 0.89], [1.259, 3.777, 1.78], [1.259, 6.294, 1.78], [1.259, 8.812, 1.78], [1.259, 1.259, 1.78], [3.777, 3.777, 1.78], [3.777, 6.294, 1.78], [3.777, 8.812, 1.78], [3.777, 1.259, 1.78], [1.259, 5.036, 2.67], [1.259, 7.553, 2.67], [1.259, 0.0, 2.67], [1.259, 2.518, 2.67], [3.777, 5.036, 2.67], [3.777, 7.553, 2.67], [3.777, 0.0, 2.67], [3.777, 2.518, 2.67], [2.518, 2.518, 3.561], [2.518, 5.036, 3.561], [2.518, 7.553, 3.561], [2.518, 0.0, 3.561], [5.036, 2.518, 3.561], [5.036, 5.036, 3.561], [5.036, 7.553, 3.561], [0.0, 0.0, 3.561], [2.518, 3.776, 4.404], [-0.0, 8.811, 4.406], [2.518, 8.812, 4.405], [-0.0, 3.778, 4.404], [5.037, 6.294, 4.499], [5.036, 1.259, 4.497], [2.516, 1.258, 4.495], [2.518, 6.295, 4.498], [3.776, 3.775, 5.258], [1.259, 8.812, 5.262], [3.776, 8.814, 5.262], [1.259, 3.775, 5.26], [1.26, 6.294, 5.429], [3.777, 6.296, 5.429], [1.261, 1.259, 5.428], [3.775, 1.26, 5.425], [1.259, 4.954, 6.247], [1.258, 2.599, 6.247], [3.775, 4.954, 6.243], [3.777, 2.6, 6.244], [1.255, 7.634, 6.249], [3.78, 9.993, 6.247], [1.259, 9.992, 6.247], [3.778, 7.636, 6.249], [5.035, 2.971, 7.036], [2.519, 4.584, 7.042], [2.519, 2.965, 7.044], [-0.001, 4.587, 7.042], [2.516, 8.005, 7.038], [-0.002, 8.009, 7.042], [2.52, 9.618, 7.042], [5.038, 9.62, 7.034], [5.041, 2.51, 8.328], [2.522, 5.059, 8.32], [5.035, 0.032, 8.32], [2.525, 2.499, 8.324], [2.518, 7.531, 8.316], [2.529, 0.002, 8.33], [5.036, 7.547, 8.33], [0.006, 5.048, 8.324], [0.497, 9.272, 10.887], [3.075, 0.833, 12.401], [0.439, 5.859, 11.482], [2.98, 4.076, 11.484], [0.51, 2.323, 11.091], [3.005, 7.698, 11.806], [0.679, 0.491, 14.181], [3.461, 8.856, 15.594], [3.429, 2.25, 15.447], [3.535, 5.565, 15.141], [0.988, 7.403, 14.146], [0.99, 3.858, 14.042], [1.14, 0.506, 17.172], [0.974, 3.835, 17.029], [1.006, 7.077, 17.128], [3.655, 2.168, 18.642], [3.554, 5.519, 18.513], [3.65, 8.875, 18.75]]}, "structure_relaxed_in_r2scan": {"lattice_angstrom": [[5.035, 0.0, 0.0], [0.0, 10.071, 0.0], [-2.82, 3.229, 36.728]], "species": ["In", "In", "In", "In", "In", "In", "In", "In", "In", "F", "F", "F", "F", "F", "F", "F", "F", "C", "C", "C", "C", "C", "C", "C", "C", "C", "C", "C", "C", "C", "C", "C", "C", "C", "C", "C", "C", "C", "C", "C", "C", "C", "C", "C", "C", "C", "C", "C", "C", "C", "C", "C", "C", "C", "C", "C", "C", "C", "C", "C", "C", "C", "C", "C", "C", "C", "C", "C", "C", "C", "C", "C", "C", "C", "C", "C", "C", "C", "C", "C", "C", "C", "C", "C", "C", "C", "C", "C", "C", "C", "C", "C", "C", "C", "C", "C", "C", "C", "C", "C", "C", "C", "C", "C", "C", "C", "C", "C", "C", "C", "C", "C", "C", "C", "C", "C", "C", "C", "C", "C", "C", "C", "C", "C", "C", "C", "C", "C", "C", "C", "C", "C", "C", "C", "C", "C", "C", "C", "C", "C", "C", "C", "C", "C", "C", "C", "C", "C", "C", "C", "C", "C", "C", "C", "C", "C", "C", "C", "C", "C", "C", "F", "F", "F", "F", "F", "F", "F", "F", "In", "In", "In", "In", "In", "In", "In", "In", "In", "In", "In", "In", "In", "In", "In", "In", "In", "In"], "cartesian_positions_angstrom": [[3.703, 6.088, -15.799], [3.737, 9.443, -15.787], [3.698, 2.719, -15.798], [1.175, 1.808, -14.176], [1.224, 8.515, -14.186], [1.184, 5.142, -14.225], [3.747, 7.156, -12.716], [3.695, 10.523, -12.705], [3.686, 3.816, -12.701], [3.777, 7.539, -9.204], [3.778, 2.519, -9.201], [3.778, 5.05, -9.205], [3.776, 0.001, -9.201], [1.259, 7.546, -9.218], [1.258, 5.04, -9.218], [1.26, -0.006, -9.21], [1.258, 2.52, -9.21], [3.777, 8.002, -7.938], [1.259, 7.995, -7.947], [3.776, 4.594, -7.938], [3.777, 2.971, -7.931], [1.259, 4.588, -7.948], [3.777, 9.624, -7.93], [1.259, 9.617, -7.941], [1.259, 2.967, -7.94], [5.037, 7.631, -7.136], [2.516, 7.63, -7.136], [5.039, 4.959, -7.136], [2.514, 9.993, -7.131], [2.514, 4.96, -7.136], [5.04, 9.993, -7.13], [2.516, 2.597, -7.132], [5.038, 2.595, -7.132], [5.034, 6.295, -6.32], [2.518, 6.295, -6.32], [2.52, 1.259, -6.318], [5.035, 1.259, -6.317], [2.519, 8.81, -6.148], [5.034, 8.81, -6.148], [5.034, 3.779, -6.149], [2.519, 3.78, -6.149], [3.776, 6.295, -5.392], [1.258, 6.293, -5.394], [1.26, 1.257, -5.392], [3.777, 1.261, -5.388], [1.259, 3.776, -5.297], [1.259, 8.81, -5.297], [3.776, 8.812, -5.292], [3.777, 3.78, -5.294], [3.777, 7.543, -4.45], [1.259, 7.542, -4.452], [3.777, 5.047, -4.45], [1.259, 0.007, -4.451], [1.259, 2.508, -4.452], [1.259, 5.044, -4.452], [3.777, 2.512, -4.451], [3.777, 0.009, -4.45], [2.518, 7.553, -3.561], [2.518, 0.0, -3.561], [2.518, 2.518, -3.561], [2.518, 5.036, -3.561], [0.0, 7.553, -3.561], [0.0, 0.0, -3.561], [0.0, 2.518, -3.561], [5.036, 5.036, -3.561], [2.518, 8.812, -2.67], [2.518, 1.259, -2.67], [2.518, 3.777, -2.67], [2.518, 6.294, -2.67], [0.0, 8.812, -2.67], [0.0, 1.259, -2.67], [5.036, 3.777, -2.67], [5.036, 6.294, -2.67], [3.777, 6.294, -1.78], [3.777, 8.812, -1.78], [3.777, 1.259, -1.78], [3.777, 3.777, -1.78], [1.259, 6.294, -1.78], [1.259, 8.812, -1.78], [1.259, 1.259, -1.78], [1.259, 3.777, -1.78], [3.777, 7.553, -0.89], [3.777, 10.071, -0.89], [3.777, 2.518, -0.89], [3.777, 5.036, -0.89], [1.259, 7.553, -0.89], [1.259, 10.071, -0.89], [1.259, 2.518, -0.89], [1.259, 5.036, -0.89], [0.0, 5.036, 0.0], [0.0, 7.553, 0.0], [0.0, 0.0, 0.0], [0.0, 2.518, 0.0], [2.518, 5.036, 0.0], [2.518, 7.553, 0.0], [2.518, 0.0, 0.0], [2.518, 2.518, 0.0], [0.0, 6.294, 0.89], [0.0, 8.812, 0.89], [0.0, 1.259, 0.89], [5.036, 3.777, 0.89], [2.518, 6.294, 0.89], [2.518, 8.812, 0.89], [2.518, 1.259, 0.89], [2.518, 3.777, 0.89], [1.259, 3.777, 1.78], [1.259, 6.294, 1.78], [1.259, 8.812, 1.78], [1.259, 1.259, 1.78], [3.777, 3.777, 1.78], [3.777, 6.294, 1.78], [3.777, 8.812, 1.78], [3.777, 1.259, 1.78], [1.259, 5.036, 2.67], [1.259, 7.553, 2.67], [1.259, 0.0, 2.67], [1.259, 2.518, 2.67], [3.777, 5.036, 2.67], [3.777, 7.553, 2.67], [3.777, 0.0, 2.67], [3.777, 2.518, 2.67], [2.518, 2.518, 3.561], [2.518, 5.036, 3.561], [2.518, 7.553, 3.561], [2.518, 0.0, 3.561], [5.036, 2.518, 3.561], [5.036, 5.036, 3.561], [5.036, 7.553, 3.561], [0.0, 0.0, 3.561], [2.518, 3.776, 4.406], [0.0, 8.812, 4.406], [2.518, 8.812, 4.407], [0.0, 3.776, 4.406], [5.036, 6.294, 4.498], [5.035, 1.26, 4.499], [2.517, 1.259, 4.499], [2.519, 6.295, 4.498], [3.776, 3.773, 5.258], [1.259, 8.816, 5.259], [3.777, 8.816, 5.258], [1.26, 3.772, 5.258], [1.26, 6.295, 5.425], [3.778, 6.296, 5.425], [1.258, 1.259, 5.427], [3.776, 1.259, 5.426], [1.258, 4.956, 6.238], [1.257, 2.593, 6.245], [3.779, 4.957, 6.237], [3.779, 2.593, 6.244], [1.26, 7.632, 6.239], [3.776, 9.995, 6.245], [1.259, 9.996, 6.246], [3.777, 7.633, 6.24], [5.035, 2.96, 7.053], [2.519, 4.585, 7.039], [2.518, 2.962, 7.046], [0.0, 4.583, 7.042], [2.518, 8.004, 7.045], [0.001, 8.007, 7.042], [2.518, 9.626, 7.051], [5.036, 9.629, 7.052], [5.035, 2.501, 8.322], [2.519, 5.035, 8.309], [5.035, 0.016, 8.321], [2.517, 2.505, 8.316], [2.519, 7.555, 8.316], [2.517, 0.011, 8.321], [5.036, 7.56, 8.313], [-0.001, 5.029, 8.312], [0.886, 9.45, 11.646], [3.398, 1.004, 12.768], [0.897, 6.106, 11.68], [3.403, 4.377, 12.794], [0.88, 2.761, 11.668], [3.406, 7.725, 12.79], [0.879, 0.461, 14.781], [3.402, 8.853, 15.927], [3.397, 2.133, 15.93], [3.398, 5.501, 15.953], [0.887, 7.167, 14.795], [0.877, 3.825, 14.807], [0.903, 0.467, 17.919], [0.896, 3.818, 17.932], [0.896, 7.19, 17.928], [3.426, 2.053, 19.141], [3.404, 5.416, 19.143], [3.41, 8.776, 19.122]]}}], "notes_on_the_results": {"notes": ["the relaxation of cell 1 stopped before it had settled, so those values aren't a fully relaxed interface's", "in cell 2 the thin contact has sheared, changed its structure or lost its order, as most atoms in its middle have left its crystal's sites, and the interface energy includes what that gained", "the learned potential has this contact's own cell up to 4% from r²SCAN's, so its choice of cells, and the strain energy that the interface energy rests on, are less sure"]}, "run_times": ["structure search with the learned potential PET-MAD, 3 runs (148 to 206 atoms): 735 to 1,355 s each on 16 vCPUs (AMD EPYC, Intel Xeon).", "r²SCAN relaxation in our DFT code, 3 runs (148 to 206 atoms): 575 to 1,001 s each on 16 vCPUs (Intel Xeon).", "r²SCAN single point in our DFT code, 3 runs (148 to 206 atoms): 396 to 939 s each on 16 vCPUs (Intel Xeon)."]}